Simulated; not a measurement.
{"formula": "BaGaSbS4", "space_group": "P2_1/m", "property": "phonon spectrum", "method": {"name": "harmonic phonons by finite displacements in r²SCAN+rVV10", "program": "Our DFT code for the forces and phonopy 4.13 for the interpolation, with our own scripts for the force constants and sums", "known_error": "In our tests of r²SCAN, 11 of 136 crystals with a measured structure had an imaginary mode, and in 7 crystals whose lowest mode was at 20i to 73i cm⁻¹, VASP's lay within 9 cm⁻¹ of it."}, "notes": ["The force constants are from frozen waves at 8 distinct wavevectors, on a superlattice that is at least 13 Å across.", "The LO–TO splitting is from Born charges and ε∞ found by perturbation theory in our DFT code with r²SCAN.", "The optical frequencies at Γ are without the shift of the longitudinal modes.", "The zone's boundary is listed only where a wave doubles the cell.", "The dispersion's lines are in the reciprocal axes of the conventional cell, and run from Γ up to the wave that doubles the primitive cell. A point with * is interpolated, which is least sure for the lowest branches, and can make a real mode imaginary. At ζ = 0 the longitudinal modes have their shift for that direction.", "A negative frequency is an imaginary one.", "Wavevectors q are in the reciprocal axes of the conventional cell.", "The values leave out spin–orbit coupling.", "The remaining notes are on the crystal's structure and ground state.", "The gap in r²SCAN+rVV10 is typically 20 to 30% too narrow, by our tests."], "caution": "Some of these results are doubtful; see the notes after them.", "values": {"has_imaginary_modes": true, "most_imaginary_frequency_cm-1": -29, "most_imaginary_at": "q = (1/2, 0, 1/2)", "highest_frequency_cm-1": 419, "optical_frequencies_at_gamma_cm-1": [41, 44, 57, 57, 67, 68, 73, 79, 87, 88, 91, 94, 95, 112, 113, 117, 121, 123, 138, 139, 152, 159, 175, 178, 190, 273, 276, 280, 288, 308, 308, 323, 334, 348, 350, 367, 375, 393, 400], "highest_longitudinal_frequency_at_gamma_cm-1": 419, "frequencies_at_zone_boundary_cm-1": {"q = (1/2, 0, 1/2)": [-29, 18, 29, 34, 46, 50, 59, 64, 69, 73, 78, 78, 91, 94, 104, 104, 105, 107, 118, 122, 130, 136, 136, 157, 164, 174, 181, 184, 278, 282, 286, 300, 307, 308, 322, 331, 349, 350, 368, 373, 401, 410], "q = (1/2, 0, 0)": [25, 30, 41, 42, 47, 52, 60, 60, 67, 69, 74, 89, 90, 91, 93, 94, 103, 105, 126, 126, 134, 136, 138, 156, 165, 174, 178, 181, 276, 283, 289, 304, 307, 309, 325, 330, 355, 357, 368, 370, 396, 405], "q = (0, 0, 1/2)": [30, 35, 36, 44, 46, 48, 62, 64, 71, 74, 78, 86, 89, 92, 94, 104, 111, 118, 121, 122, 128, 136, 138, 148, 160, 178, 180, 191, 276, 279, 281, 286, 308, 308, 323, 336, 350, 355, 367, 381, 405, 407], "q = (1/2, 1/2, 1/2)": [39, 39, 52, 52, 53, 53, 58, 58, 83, 83, 88, 88, 93, 93, 99, 99, 112, 112, 124, 124, 135, 135, 160, 160, 164, 164, 173, 173, 281, 281, 304, 304, 313, 313, 340, 340, 344, 344, 357, 357, 401, 401], "q = (0, 1/2, 0)": [40, 40, 43, 43, 54, 54, 70, 70, 81, 81, 87, 87, 88, 88, 105, 105, 111, 111, 125, 125, 135, 135, 151, 151, 174, 174, 176, 176, 273, 273, 307, 307, 314, 314, 341, 341, 345, 345, 365, 365, 396, 396], "q = (1/2, 1/2, 0)": [41, 41, 50, 50, 57, 57, 65, 65, 74, 74, 84, 84, 99, 99, 103, 103, 113, 113, 123, 123, 134, 134, 161, 161, 165, 165, 171, 171, 281, 281, 306, 306, 313, 313, 341, 341, 345, 345, 358, 358, 398, 398], "q = (0, 1/2, 1/2)": [44, 44, 46, 46, 62, 62, 73, 73, 75, 75, 86, 86, 95, 95, 103, 103, 107, 107, 122, 122, 139, 139, 154, 154, 172, 172, 174, 174, 273, 273, 304, 304, 316, 316, 339, 339, 350, 350, 357, 357, 400, 400]}, "dispersion_cm-1": {"(ζ, 0, 0)": {"ζ = 0": [0, 0, 0, 41, 44, 57, 57, 67, 68, 73, 79, 87, 88, 94, 95, 99, 112, 113, 117, 123, 129, 138, 139, 157, 159, 175, 178, 190, 276, 280, 288, 304, 308, 308, 323, 336, 348, 361, 367, 375, 400, 400], "ζ = 1/4*": [18, 23, 35, 41, 46, 50, 54, 60, 70, 76, 78, 86, 88, 91, 93, 100, 105, 107, 123, 127, 133, 137, 138, 157, 162, 175, 176, 186, 276, 281, 289, 303, 307, 309, 324, 333, 351, 360, 367, 373, 397, 404], "ζ = 1/2": [25, 30, 41, 42, 47, 52, 60, 60, 67, 69, 74, 89, 90, 91, 93, 94, 103, 105, 126, 126, 134, 136, 138, 156, 165, 174, 178, 181, 276, 283, 289, 304, 307, 309, 325, 330, 355, 357, 368, 370, 396, 405]}, "(0, ζ, 0)": {"ζ = 0": [0, 0, 0, 41, 50, 57, 67, 68, 73, 74, 79, 88, 91, 94, 95, 97, 112, 113, 119, 121, 123, 138, 139, 152, 171, 175, 178, 190, 273, 280, 288, 290, 308, 323, 334, 348, 350, 352, 367, 375, 393, 400], "ζ = 1/4*": [16, 22, 44, 48, 53, 63, 65, 70, 74, 76, 82, 87, 90, 93, 95, 106, 111, 116, 123, 124, 130, 131, 137, 158, 171, 172, 177, 186, 272, 276, 296, 299, 318, 319, 328, 345, 348, 354, 363, 372, 393, 399], "ζ = 1/2": [40, 40, 43, 43, 54, 54, 70, 70, 81, 81, 87, 87, 88, 88, 105, 105, 111, 111, 125, 125, 135, 135, 151, 151, 174, 174, 176, 176, 273, 273, 307, 307, 314, 314, 341, 341, 345, 345, 365, 365, 396, 396]}, "(0, 0, ζ)": {"ζ = 0": [0, 0, 0, 41, 44, 57, 57, 67, 68, 73, 79, 87, 88, 94, 95, 102, 112, 117, 119, 123, 130, 138, 139, 155, 159, 178, 180, 190, 276, 277, 280, 288, 308, 308, 323, 337, 348, 358, 367, 381, 400, 412], "ζ = 1/4*": [18, 20, 38, 41, 46, 51, 56, 61, 73, 76, 78, 87, 89, 93, 94, 103, 111, 119, 119, 123, 128, 137, 137, 152, 160, 178, 180, 191, 276, 278, 281, 287, 308, 308, 323, 336, 349, 357, 367, 381, 402, 410], "ζ = 1/2": [30, 35, 36, 44, 46, 48, 62, 64, 71, 74, 78, 86, 89, 92, 94, 104, 111, 118, 121, 122, 128, 136, 138, 148, 160, 178, 180, 191, 276, 279, 281, 286, 308, 308, 323, 336, 350, 355, 367, 381, 405, 407]}}, "density_of_states": {"bin_width_cm-1": 25, "percent_of_modes": [1, 8, 12, 13, 11, 8, 8, 4, 0, 0, 1, 7, 8, 7, 6, 3, 3], "percent_imaginary": 0.2}, "mean_frequency_cm-1": null, "zero_point_energy_meV_per_atom": null, "vibrational_entropy_J_per_K_mol_atoms": null, "isochoric_heat_capacity_J_per_K_mol_atoms": null}, "structure": {"cell": {"a": 7.023, "b": 6.743, "c": 8.337, "beta": 107.85}, "sites": [["Ba", "2e", 0.2403, 0.25, 0.4664], ["Ga", "2e", 0.7606, 0.25, 0.816], ["Sb", "2e", 0.275, 0.25, 0.0073], ["S", "2e", 0.884, 0.25, 0.603], ["S", "2e", 0.9622, 0.25, 0.0889], ["S", "4f", 0.46, 0.0084, 0.222]], "relaxed_in": "r²SCAN+rVV10", "starting_structure": "a calculated one from the Alexandria database"}, "ground_state": {"method": "r²SCAN+rVV10", "program": "our DFT code", "energy_above_hull_meV_per_atom": 82, "magnetic_order": "none"}, "notes_on_the_results": {"notes": ["There are imaginary modes at 1 of the 8 wavevectors that were calculated. The lowest calculated mode is 29i cm⁻¹ at q = (1/2, 0, 1/2). It has 42% of its kinetic energy on Ba and 42% on S. S moves furthest. So the crystal would distort at 0 K, unless zero-point motion prevents it. Heat can make such a structure stable, which harmonic phonons can't show.", "The sums over the modes don't count as values, since they need every mode to be real. With every imaginary mode, which is 0.2% of all, taken as a real one of the same size, the sums over the zone give a mean frequency of 178 cm⁻¹, a zero-point energy of 33.2 meV per atom, and at 298 K an entropy of 36.1 and a heat capacity of 23.0 J/(K·mol of atoms). The lowest gap in the spectrum runs from 191 to 272 cm⁻¹."]}, "run_times": {"this_property": ["Our DFT code, r²SCAN+rVV10 single point, 110 runs: from 7 s (14 atoms, 96 k-points) to 65 s (28 atoms, 48 k-points) on 16 vCPUs, summing to 64 min.", "Our DFT code, r²SCAN DFPT permittivity and Born charges with their ground state (14 atoms, 40 k-points, further k-points of its own for the field's response): 89 s on 16 vCPUs (Intel Xeon).", "phonopy, phonon spectrum and thermal properties from given force constants (14 atoms): 4 s on 4 vCPUs (AMD EPYC).", "phonopy, phonon density of states from given force constants (14 atoms): 2 s on 4 vCPUs (AMD EPYC).", "phonopy, phonon dispersion from given force constants (14 atoms): 1 s on 4 vCPUs (AMD EPYC).", "Together these used 17 vCPU-hours."]}}